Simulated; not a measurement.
{"formula": "Li5H4F", "space_group": "R-3m", "property": "orbital make-up of the electronic states", "method": {"name": "r²SCAN, with Löwdin's projections of the states", "program": "our DFT code", "known_error": "In our tests on 61 crystals, our DFT code and VASP agreed within 0.05 eV on a centre and 1 point on a share nine times in ten, but another choice of orbitals often changes a share by 10 to 60% of itself, and typically moves a centre by 0.1 eV, or by 0.3 for an early metal's d and 0.7 for a metal's p."}, "notes": ["Our DFT code projects the states on free atoms' orbitals, made orthogonal by Löwdin's method, and our own script averages over energy, so counts and shares are approximate.", "A shell's centre is the mean energy of the middle 80% of its filled states, over all its element's atoms, and its marks are the means around their 10% and 90% points. Its count includes its share of the bonds, so a formally empty shell has one too.", "What a shell has below the lowest energy that is counted, as in the 2s bands of N, O and F, is left out, so its count can be short.", "Energies are from the valence-band top, and states are counted down to −12 eV. A shell may have gaps between its marks, so its centre is a mean and needn't be a level. Weight in a distant band can pull a mark far out, and the centre too.", "The shares of the highest filled and the lowest empty state are means over any states that are degenerate with them. Those within 0.3 eV can differ, since a flatter band nearby can outweigh that state.", "The remaining notes are on the crystal's structure and ground state.", "The gap in r²SCAN is typically 20 to 30% too narrow, by our tests."], "caution": "Some of these results are doubtful; see the notes after them.", "structure": {"cell": {"a": 2.828, "c": 34.766}, "sites": [["Li", "3a", 0, 0, 0], ["Li", "6c", 0, 0, 0.1997], ["Li", "6c", 0, 0, 0.3998], ["H", "6c", 0, 0, 0.0997], ["H", "6c", 0, 0, 0.3001], ["F", "3b", 0, 0, 0.5]], "relaxed_in": "r²SCAN", "starting_structure": "a calculated one from the Alexandria database"}, "values": {"filled_shells": {"H 1s": {"electrons_per_atom": 1.6, "centre_eV": -1.71, "lower_mark_eV": -3.6, "upper_mark_eV": -0.3}, "F 2p": {"electrons_per_atom": 5.8, "centre_eV": -5.14, "lower_mark_eV": -6.1, "upper_mark_eV": -4.2}}, "shares_within_0.3_eV_of_the_valence_band_top_percent": {"H 1s": 94, "F 2p": 1, "the rest": 5}, "shares_within_0.3_eV_of_the_conduction_band_bottom_percent": {"H 1s": 2, "the rest": 98}, "shares_of_the_highest_filled_state_percent": {"H 1s": 92, "F 2p": 1, "the rest": 7}, "shares_of_the_lowest_empty_state_percent": {"H 1s": 1, "the rest": 99}}, "ground_state": {"method": "r²SCAN", "program": "our DFT code", "energy_above_hull_meV_per_atom": 7, "magnetic_order": "none"}, "notes_on_the_results": {"notes": ["The rest of the states lies in shells that aren't named, such as most elements' outer s, or in no orbital, as between the atoms. At the conduction-band bottom it is so large that the named shells are a poor description. Most metals' empty p shells aren't projected on, so their neighbours' counts and shares take in part of that weight."]}, "run_times": {"this_property": ["Our DFT code, r²SCAN single point with density of states (10 atoms, 10×10×10 k-mesh, 23×23×23 k-mesh for the density of states): 13 s on 16 vCPUs (Intel Xeon)."]}}